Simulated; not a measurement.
{"formula": "InBS2", "space_group": "R-3m", "property": "phonon spectrum", "method": {"name": "harmonic phonons by finite displacements in r²SCAN", "program": "The DFT code for the forces and phonopy 4.13 for the interpolation, with our own scripts for the force constants and sums", "known_error": "In our tests of r²SCAN on insulators without moments, the highest optical frequency at Γ, without any longitudinal shift, was typically 1.3% from the measured one (91 crystals) and the entropy at 298 K 1.2% (62), with nine in ten within about 6 and 4%, but one soft polar mode was 30% too low."}, "notes": ["The force constants are from frozen waves at 4 distinct wavevectors, on a superlattice that is at least 16 Å across.", "The LO–TO splitting is from Born charges and ε∞ found by perturbation theory with r²SCAN.", "The optical frequencies at Γ are without the shift of the longitudinal modes.", "The sums over the modes are given whether or not the crystal survives to each temperature, and leave out anharmonicity and thermal expansion.", "An instability between the calculated wavevectors could be missed, as could a weak one to a uniform strain.", "The Debye temperature is that of a Debye spectrum with the same mean frequency, and can lie far from the usual one, which rests on the sound waves.", "The dispersion's lines are in the reciprocal axes of the conventional cell, and run from Γ up to the wave that doubles the primitive cell. A point with * is interpolated, which is least sure for the lowest branches, and can make a real mode imaginary. At ζ = 0 the longitudinal modes have their shift for that direction.", "Wavevectors q are in the reciprocal axes of the conventional cell.", "The remaining notes are on the crystal's structure and ground state.", "The gap in r²SCAN is typically 20 to 30% too narrow, by our tests."], "structure": {"cell": {"a": 9.951, "c": 17.533}, "sites": [["In", "18h", 0.1374, 0.8626, 0.0829], ["B", "18h", 0.1022, 0.8978, 0.2948], ["S", "18h", 0.1068, 0.8932, 0.7392], ["S", "18h", 0.1246, 0.8754, 0.4064]], "relaxed_in": "r²SCAN", "starting_structure": "a calculated one from the Alexandria database"}, "values": {"has_imaginary_modes": false, "highest_frequency_cm-1": 752, "optical_frequencies_at_gamma_cm-1": [29, 29, 39, 39, 40, 41, 43, 43, 44, 49, 62, 62, 70, 70, 72, 73, 73, 79, 123, 125, 125, 137, 137, 145, 162, 162, 191, 191, 198, 215, 215, 224, 224, 243, 257, 286, 286, 293, 296, 296, 299, 310, 310, 319, 372, 374, 390, 396, 396, 396, 396, 533, 533, 552, 569, 569, 600, 656, 658, 658, 672, 705, 705, 712, 734, 734, 738, 741, 741], "highest_longitudinal_frequency_at_gamma_cm-1": 752, "frequencies_at_zone_boundary_cm-1": {"q = (0, 0, 3/2)": [17, 17, 35, 35, 37, 37, 38, 41, 41, 45, 46, 57, 61, 61, 65, 65, 65, 78, 78, 82, 100, 115, 119, 119, 135, 135, 138, 159, 159, 189, 189, 202, 214, 214, 224, 224, 248, 254, 286, 286, 292, 292, 295, 299, 311, 311, 320, 368, 379, 386, 394, 394, 398, 398, 534, 534, 554, 569, 569, 607, 656, 656, 658, 671, 709, 709, 718, 729, 736, 736, 749, 749], "q = (0, 1/2, 1)": [24, 31, 31, 36, 38, 39, 40, 41, 44, 51, 53, 55, 55, 59, 60, 65, 66, 73, 79, 81, 87, 95, 113, 133, 135, 145, 150, 151, 152, 202, 204, 210, 212, 218, 227, 227, 244, 257, 269, 280, 283, 295, 300, 308, 316, 318, 341, 355, 380, 383, 392, 396, 398, 398, 534, 538, 544, 569, 584, 587, 654, 662, 667, 672, 693, 708, 723, 728, 732, 735, 746, 749], "q = (1/2, 0, 1/2)": [27, 27, 28, 35, 39, 40, 41, 42, 43, 46, 50, 53, 56, 56, 64, 66, 68, 73, 79, 83, 89, 95, 109, 129, 133, 144, 153, 155, 160, 201, 207, 208, 213, 216, 224, 230, 244, 260, 268, 280, 282, 295, 298, 303, 318, 320, 341, 356, 380, 384, 393, 396, 396, 400, 533, 539, 544, 569, 579, 593, 656, 662, 667, 678, 685, 703, 724, 730, 734, 737, 738, 750]}, "dispersion_cm-1": {"(ζ, 0, 0)": {"ζ = 0": [0, 0, 0, 29, 29, 39, 39, 40, 41, 43, 43, 44, 49, 62, 62, 70, 70, 72, 73, 79, 111, 123, 125, 127, 137, 137, 145, 162, 162, 191, 194, 198, 215, 219, 224, 224, 243, 257, 286, 290, 293, 296, 296, 299, 310, 310, 319, 372, 374, 390, 396, 396, 396, 397, 533, 533, 552, 569, 578, 600, 656, 658, 665, 672, 705, 705, 712, 734, 734, 738, 741, 752], "ζ = 3/4*": [26, 27, 29, 32, 36, 37, 40, 42, 46, 47, 49, 49, 58, 59, 63, 66, 68, 77, 78, 83, 96, 104, 115, 118, 136, 140, 148, 158, 163, 186, 198, 206, 214, 215, 225, 229, 251, 253, 275, 284, 286, 294, 298, 299, 313, 321, 328, 364, 379, 385, 393, 395, 397, 399, 533, 536, 550, 569, 573, 601, 656, 659, 663, 670, 701, 706, 721, 730, 734, 737, 744, 749], "ζ = 3/2": [24, 31, 31, 36, 38, 39, 40, 41, 44, 51, 53, 55, 55, 59, 60, 65, 66, 73, 79, 81, 87, 95, 113, 133, 135, 145, 150, 151, 152, 202, 204, 210, 212, 218, 227, 227, 244, 257, 269, 280, 283, 295, 300, 308, 316, 318, 341, 355, 380, 383, 392, 396, 398, 398, 534, 538, 544, 569, 584, 587, 654, 662, 667, 672, 693, 708, 723, 728, 732, 735, 746, 749]}, "(ζ, ζ, 0)": {"ζ = 0": [0, 0, 0, 29, 29, 39, 39, 40, 41, 43, 43, 44, 49, 62, 62, 70, 70, 72, 73, 79, 111, 123, 125, 127, 137, 137, 145, 162, 162, 191, 194, 198, 215, 219, 224, 224, 243, 257, 286, 290, 293, 296, 296, 299, 310, 310, 319, 372, 374, 390, 396, 396, 396, 397, 533, 533, 552, 569, 578, 600, 656, 658, 665, 672, 705, 705, 712, 734, 734, 738, 741, 752], "ζ = 1/3*": [25, 29, 31, 34, 38, 39, 41, 42, 49, 49, 52, 53, 54, 60, 61, 65, 66, 73, 76, 83, 85, 101, 106, 135, 136, 137, 142, 154, 183, 187, 197, 208, 213, 215, 239, 240, 245, 254, 257, 274, 291, 291, 297, 315, 315, 317, 348, 349, 381, 382, 391, 397, 397, 398, 534, 541, 541, 570, 584, 585, 655, 664, 664, 678, 686, 705, 725, 728, 732, 737, 742, 749], "ζ = 1/2": [24, 31, 31, 36, 38, 39, 40, 41, 44, 51, 53, 55, 55, 59, 60, 65, 66, 73, 79, 81, 87, 95, 113, 133, 135, 145, 150, 151, 152, 202, 204, 210, 212, 218, 227, 227, 244, 257, 269, 280, 283, 295, 300, 308, 316, 318, 341, 355, 380, 383, 392, 396, 398, 398, 534, 538, 544, 569, 584, 587, 654, 662, 667, 672, 693, 708, 723, 728, 732, 735, 746, 749]}, "(0, 0, ζ)": {"ζ = 0": [0, 0, 0, 29, 29, 39, 39, 40, 43, 43, 44, 49, 57, 62, 62, 70, 70, 73, 73, 79, 104, 123, 125, 125, 137, 137, 145, 162, 162, 191, 191, 198, 215, 215, 224, 224, 243, 257, 286, 286, 293, 296, 296, 299, 310, 310, 319, 372, 376, 390, 396, 396, 396, 396, 533, 533, 552, 569, 569, 617, 656, 658, 658, 672, 705, 705, 713, 734, 734, 738, 741, 741], "ζ = 3/4*": [13, 13, 30, 30, 34, 40, 40, 42, 43, 43, 48, 48, 60, 61, 61, 67, 67, 77, 77, 80, 102, 118, 121, 121, 136, 136, 142, 161, 161, 190, 190, 201, 214, 214, 224, 224, 245, 256, 286, 286, 294, 294, 294, 299, 311, 311, 320, 370, 378, 388, 395, 395, 397, 397, 533, 533, 553, 569, 569, 612, 657, 657, 657, 672, 707, 707, 715, 734, 735, 735, 745, 745], "ζ = 3/2": [17, 17, 35, 35, 37, 37, 38, 41, 41, 45, 46, 57, 61, 61, 65, 65, 65, 78, 78, 82, 100, 115, 119, 119, 135, 135, 138, 159, 159, 189, 189, 202, 214, 214, 224, 224, 248, 254, 286, 286, 292, 292, 295, 299, 311, 311, 320, 368, 379, 386, 394, 394, 398, 398, 534, 534, 554, 569, 569, 607, 656, 656, 658, 671, 709, 709, 718, 729, 736, 736, 749, 749]}}, "density_of_states": {"bin_width_cm-1": 40, "percent_of_modes": [9, 18, 6, 7, 3, 8, 5, 8, 3, 9, 0, 0, 0, 4, 4, 0, 6, 3, 8]}, "mean_frequency_cm-1": 297, "mean_frequency_by_element_cm-1": {"In": 52, "B": 594, "S": 272}, "debye_temperature_of_the_mean_frequency_K": 570, "widest_gap_cm-1": 133, "branch_groups": [{"branches": 54, "range_cm-1": [0, 400], "kinetic_energy_percent": {"S": 62, "In": 33}}, {"branches": 3, "range_cm-1": [533, 554], "kinetic_energy_percent": {"B": 83, "S": 17}}, {"branches": 3, "range_cm-1": [569, 617], "kinetic_energy_percent": {"B": 80, "S": 20}}, {"branches": 12, "range_cm-1": [654, 752], "kinetic_energy_percent": {"B": 87, "S": 13}}], "zero_point_energy_meV_per_atom": 55.3, "vibrational_free_energy_meV_per_atom": {"50 K": 54, "100 K": 49, "200 K": 31, "298 K": 5, "600 K": -114, "1000 K": -328}, "vibrational_entropy_J_per_K_mol_atoms": {"50 K": 5.9, "100 K": 12.3, "200 K": 22.2, "298 K": 29.6, "600 K": 44.9, "1000 K": 57.2}, "isochoric_heat_capacity_J_per_K_mol_atoms": {"50 K": 7.2, "100 K": 11.5, "200 K": 17.0, "298 K": 20.1, "600 K": 23.4, "1000 K": 24.3}, "isochoric_specific_heat_at_298_K_J_per_g_K": 0.423, "mean_on_site_force_constant_N_per_m": {"In": 23, "B": 244, "S": 180}, "rms_displacement_along_one_axis_at_298_K_Å": {"In": 0.196, "B": 0.12, "S": 0.125}, "rms_displacement_along_one_axis_at_0_K_Å": {"In": 0.058, "B": 0.061, "S": 0.054}, "rms_displacement_by_axis_at_298_K_Å": {"In": {"c": 0.232, "perpendicular to c": 0.175}, "B": {"c": 0.129, "perpendicular to c": 0.114}, "S": {"c": 0.134, "perpendicular to c": 0.121}}}, "ground_state": {"method": "r²SCAN", "program": "dft", "energy_above_hull_meV_per_atom": 160, "magnetic_order": "none"}, "notes_on_the_results": {"notes": ["The zone's boundary is listed only where a wave doubles the cell. The softest mode there has 67% of its kinetic energy on In and 28% on S, and moves the atoms mostly perpendicular to c. In moves furthest."]}, "run_times": {"this_property": ["r²SCAN single point (24 atoms, 4×4×4 k-mesh): 21 s on 4 vCPUs (AMD EPYC).", "r²SCAN single point, 66 runs: from 12 s (24 atoms, 4×4×4 k-mesh) to 75 s (48 atoms, 32 k-points) on 16 vCPUs, summing to 37 min.", "r²SCAN DFPT permittivity and Born charges with their ground state (24 atoms, 50 k-points, further k-points of its own for the field's response): 38 s on 16 vCPUs (AMD EPYC).", "phonopy, phonon spectrum and thermal properties from given force constants (24 atoms): 3 s on 4 vCPUs (AMD EPYC).", "phonopy, phonon density of states from given force constants (24 atoms): 2 s on 4 vCPUs (AMD EPYC).", "phonopy, phonon dispersion from given force constants (24 atoms): 2 s on 4 vCPUs (AMD EPYC).", "Together these used 10 vCPU-hours."]}}